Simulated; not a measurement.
{"formula": "La2CuO4", "space_group": "I4/mmm", "property": "vacancy", "of": {"defect": "Cu vacancy", "charge": 0}, "method": {"name": "r²SCAN supercell, relaxed in a fixed cell", "program": "dft", "known_error": "In 25 pure metals the vacancy's energy was 0.3 eV from the measured one on average and up to 1.1 eV off, and five vacancies other than O's in compounds with a gap were 0.2 to 1.1 eV too low; no alloy or metallic compound was checked, and of magnetic compounds only two oxides, whose O vacancies were 0.3 and 0.9 eV too high."}, "notes": ["Those differ slightly, which adds to the error of any difference between the runs, and can by itself fail a check.", "Only the neutral defect was calculated, though in a crystal with a gap a charged one may cost less.", "The remaining notes are on the crystal's structure and ground state.", "A measured crystal that otherwise matches it is reported with a distortion to a lower symmetry, which the calculated one lacks.", "r²SCAN can choose the wrong magnetic order, or give one to a crystal that really has none."], "caution": "The crystal's structure or ground state is in some doubt; see the notes after the results.", "structure": {"cell": {"a": 3.783, "c": 13.182}, "sites": [["La", "4e", 0, 0, 0.3613], ["Cu", "2a", 0, 0, 0], ["O", "4c", 0, 0.5, 0], ["O", "4e", 0, 0, 0.1847]], "relaxed_in": "r²SCAN", "starting_structure": "a calculated one from the Materials Project"}, "values": {"formation_energy_with_its_atom_put_in_its_element_eV": null, "element_as": null, "change_of_net_moment_muB": null}, "ground_state": {"method": "r²SCAN", "program": "dft", "energy_above_hull_meV_per_atom": 29, "magnetic_order": "antiferromagnetic"}, "notes_on_the_results": {"notes": ["Its energy isn't settled. The crystal itself has a lower form, into which the defect lets it relax. With the atom put back, the supercell of 84 atoms relaxes to 3 meV per atom under the crystal, or 0.24 eV in all. There O has moved furthest, by 0.22 Å, and to within 0.1 Å the space group is Iba2. In a supercell of 84 atoms that repeats every 10.7 Å, the calculation gave 1.22 eV for the vacancy, against fcc Cu (space group Fm-3m). The vacancy is set against the supercell relaxed without it, which lies 0.24 eV under the undistorted crystal. The cell's net moment changed by 1.00 μB. A lone vacancy's energy in this crystal may be very different, so nothing here counts as a value. A learned potential (PET-OMat) finds the crystal itself ready to distort, as DFT does, so DFT started from the undistorted crystal. There was no general search for other minima, and one may be lower. Three further starting structures for DFT had a new bond between two of the vacancy's anions. One of those gave the lowest form, though those anions moved apart again. Its lead over the other forms may include the crystal's own gain.", "The remaining notes are on the crystal's structure and ground state.", "The crystal lies 29 meV per atom above another structure of this formula, one from the Materials Project in space group I4/mmm too but with its atoms arranged differently.", "Without a U, the gap in r²SCAN of a compound with moments on an open d shell can be several times too narrow."]}, "run_times": {"this_property": ["The learned potential PET-OMat, relaxations of a supercell with a vacancy (83 atoms, 1 defect position): 51 s on 16 vCPUs (Intel Xeon).", "r²SCAN relaxation in a fixed cell, 5 runs (16 k-points, spin-polarised): from 99 s (83 atoms, 7 steps) to 8.8 min (83 atoms, 13 steps) on 16 vCPUs (AMD EPYC), summing to 21 min.", "r²SCAN single point, 10 runs (spin-polarised): from 13 s (14 atoms, 270 k-points) to 6.5 min (84 atoms, 45 k-points) on 16 vCPUs, summing to 19 min.", "r²SCAN single point (14 atoms, 96 k-points, spin-polarised): 9 s on 4 vCPUs (AMD EPYC).", "r²SCAN single point (83 atoms, 45 k-points, spin-polarised): 40 min on 16 vCPUs (AMD EPYC).", "Together these used 22 vCPU-hours.", "Its runs, timed or not, include those on the perfect crystal, but not any shared ones behind its element's energy."]}}